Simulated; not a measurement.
{"formula": "Ac2Hg3O6", "space_group": "C2/m", "property": "effective masses", "method": {"name": "r²SCAN without spin–orbit coupling or phonons, as the bare bands' conductivity masses, averaged over each edge's carriers at 300 K", "program": "The DFT code and BoltzTraP2 26.3.1", "known_error": "In our tests against HSE06 with spin–orbit coupling, r²SCAN's mean masses were 8% off for the electrons of 12 semiconductors and 13% off for the holes of nine, which were mostly too light."}, "notes": ["A carrier's mass is the harmonic mean over directions.", "The distance to the next band is the least at one k-point, among the states within 0.1 eV of the edge.", "Spin–orbit coupling on its heavy atoms can change the masses markedly.", "Coordinates of k are in the reciprocal axes of the conventional cell.", "The remaining notes are on the crystal's structure and ground state.", "The gap in r²SCAN is typically 20 to 30% too narrow, by our tests."], "structure": {"cell": {"a": 15.284, "b": 4.09, "c": 6.743, "beta": 92.5}, "sites": [["Hg", "2a", 0, 0, 0], ["Hg", "4i", 0.3303, 0, 0.9136], ["Ac", "4i", 0.1335, 0, 0.5641], ["O", "4i", 0.0188, 0, 0.2916], ["O", "4i", 0.3073, 0, 0.6217], ["O", "4i", 0.3474, 0, 0.205]], "relaxed_in": "r²SCAN", "starting_structure": "a calculated one from the Alexandria database"}, "values": {"electron_mass_mₑ": 0.53, "electron_masses_by_direction_mₑ": {"along c": 0.29, "along b": 0.76, "along a": 1.2}, "electron_density_of_states_mass_mₑ": 0.62, "effective_density_of_conduction_states_at_300_K_per_cm3": 1.2e+19, "conduction_bottom_at": "Γ", "distance_to_the_next_conduction_band_eV": 0.6, "hole_mass_mₑ": 2.3, "hole_masses_by_direction_mₑ": {"at 2° from c": 1.3, "along b": 2.1, "at 2° from the normal to the bc plane": 12}, "hole_density_of_states_mass_mₑ": 4.0, "effective_density_of_valence_states_at_300_K_per_cm3": 2e+20, "valence_top_at": "zone-boundary point k = (0.5, 0.5, 0)", "distance_to_the_next_valence_band_eV": 0.02}, "ground_state": {"method": "r²SCAN", "program": "dft", "energy_above_hull_meV_per_atom": 0, "magnetic_order": "none"}, "run_times": {"this_property": ["r²SCAN single point with band energies, 2 runs (11 atoms, 48 k-points): 11 s (bands at 14 k-points) and 32 s (bands at 72 k-points) on 4 vCPUs.", "r²SCAN single point with band energies, 4 runs (11 atoms, 48 k-points): from 14 s (bands at 259 k-points) to 34 s (bands at 320 k-points) on 16 vCPUs (Intel Xeon), summing to 1.7 min.", "BoltzTraP2, band interpolation and Boltzmann transport (11 atoms, 5 bands, 598 irreducible k-points): 32 s on 4 vCPUs (AMD EPYC).", "Together these used 32 vCPU-minutes."]}}